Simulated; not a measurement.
{"formula": "BeO", "space_group": "P6_3mc", "property": "the optical frequencies, with the atoms that move in each", "method": {"name": "lattice dynamics at Γ, starting from the crystal as relaxed in vdW-DF-cx", "program": "VASP 6.6.1", "run_in": "vdW-DF-cx", "as_run": ["VASP calculated the vibrations at Γ from displacements in vdW-DF-cx, for the relaxed crystal."], "in_general": "The harmonic frequencies at the zone centre of the primitive cell are calculated in the ground state's own method and magnetic order, for a metal or an insulator. They leave out the longitudinal shift, anharmonicity and the rest of the zone, so they can't show that a crystal is stable. Against 15 or more crystals' measurements, r²SCAN's and HSE06's highest frequency was typically 2 or 3% off, more if soft. Our DFT code gives the force constants, or VASP the forces on displaced atoms, from which our own scripts take them. The scripts impose the crystal's symmetry and the acoustic sum rule, and find the modes."}, "notes": ["VASP calculated the vibrations at Γ from displacements in vdW-DF-cx, for the relaxed crystal."], "structure": {"cell": {"a": 2.706, "c": 4.395}, "sites": [["Be", "2b", "1/3", "2/3", 0], ["O", "2b", "1/3", "2/3", 0.3777]], "relaxed_in": "vdW-DF-cx", "starting_structure": "a measured one from the Crystallography Open Database"}, "values": {"lowest_optical_vibration_at_Γ_in_cm⁻¹": 323, "highest_vibration_at_Γ_without_the_longitudinal_shift_in_cm⁻¹": 868}, "notes_on_the_results": {"notes": ["Optical vibrations at Γ in cm⁻¹, each with the element that has the largest share of its kinetic energy: 323 (×2, 67% O), 680 (64% Be), 682 (×2, 67% Be), 700 (96% O), 719 (×2, 64% Be), 868 (96% Be). In a polar crystal these are the transverse frequencies.", "Each element's frequency in cm⁻¹, if one of its atoms moved in every primitive cell, all in step, with the other atoms held, as a root mean square over sites and directions: Be 632 and O 498. That leaves out the forces between an atom and its own copies, the nearest 2.7 Å away, so an atom that moved alone could be far faster. The root mean square of all the frequencies at Γ, with the three acoustic ones as zero, is 569 cm⁻¹."]}, "run_times": {"this_calculation": ["VASP, vdW-DF-cx forces in one displaced cell for Γ phonons, 4 runs (4 atoms, 486 k-points): 19 to 27 s each on 16 vCPUs, summing to 91 s."]}}